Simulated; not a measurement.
{"formula": "PuAu2Si2", "space_group": "I4/mmm", "property": "Bader charges", "method": {"name": "r²SCAN, with Bader's analysis of the density", "program": "our DFT code", "known_error": "In our tests on over 100 crystals, our DFT code's and VASP's mean charges of an element differed by 0.01 e in the median, and by about 0.3 e at most, in perchlorates, where our DFT code's match a calculation with all the electrons."}, "notes": ["A Bader charge is not an oxidation state: in a salt it's usually smaller, and in an alloy it also counts how the atoms share the space.", "Our own script averages the atoms' charges, and gives any maximum of the density on a bond between two like atoms of a non-metal or metalloid to those atoms.", "Electrons between the atoms, as in an electride, count as an atom's unless the density has a maximum there.", "The values leave out spin–orbit coupling.", "The remaining notes are on the crystal's structure and ground state.", "A partly filled 5f shell has several states in r²SCAN, and a calculation can end in one that is up to 0.1 eV per atom above the lowest, with another gap and another ranking of the magnetic orders. In our tests, r²SCAN's volumes for metals with moments on plutonium ran from 6% too small to 10% too large.", "The ground state's moments on plutonium are the spins alone, without the orbital moments that spin–orbit coupling brings. The real moments on plutonium, and their order, may be quite different, and in many such metals they vanish.", "DFT can miss strong correlation in the 5f bands of plutonium, so the real states at the Fermi level may be quite different.", "r²SCAN can give a metal moments that are too large, or that the real one lacks, and can choose the wrong order."], "caution": "The crystal's structure or ground state is in some doubt; see the notes after the results.", "structure": {"cell": {"a": 4.279, "c": 10.219}, "sites": [["Pu", "2a", 0, 0, 0], ["Au", "4d", 0, 0.5, 0.25], ["Si", "4e", 0, 0, 0.3869]], "relaxed_in": "r²SCAN", "starting_structure": "a calculated one from the Materials Project"}, "values": {"mean_charges_e": {"Pu": 1.47, "Au": -0.87, "Si": 0.14}, "mean_basin_volumes_Å3": {"Pu": 20.9, "Au": 21.1, "Si": 15.2}}, "ground_state": {"method": "r²SCAN", "program": "our DFT code", "energy_above_hull_meV_per_atom": 0, "magnetic_order": "antiferromagnetic", "kind_of_order_is_decided_in_this_method": false}, "notes_on_the_results": {"notes": ["The remaining notes are on the crystal's structure and ground state.", "The magnetic order is undecided, since the states that were compared may fill their orbitals differently."]}, "run_times": {"this_property": ["Our DFT code, r²SCAN single point with Bader charges (10 atoms, 480 k-points, spin-polarised): 49 s on 16 vCPUs (AMD EPYC)."]}}